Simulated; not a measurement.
{"formula": "ScPt2In7", "space_group": "I4/mmm", "property": "plasma frequency and Fermi velocity", "method": {"name": "r²SCAN", "program": "The DFT code and BoltzTraP2 26.3.1", "known_error": "In our tests on 28 metals, its plasma frequencies missed the measured ones by 13% in the median and were mostly too high, most of all in the magnets Fe and FeSn, at 1.7 and 2.6 times the measured."}, "notes": ["BoltzTraP2 interpolated the bands from 641 irreducible k-points. The sums over the Fermi surface are at 300 K, without spin–orbit coupling. The plasma frequency is Drude's, unscreened. All electrons are taken to have one mean free path λ, which isn't calculated. Correlations that make electrons heavier are left out."], "structure": {"cell": {"a": 4.43, "c": 22.892}, "sites": [["Sc", "2a", 0, 0, 0], ["Pt", "4e", 0, 0, 0.3208], ["In", "2b", 0, 0, 0.5], ["In", "4d", 0, 0.5, 0.25], ["In", "8g", 0, 0.5, 0.1045]], "relaxed_in": "r²SCAN", "starting_structure": "a calculated one from the Alexandria database"}, "values": {"plasma_frequency_eV": 5.58, "rms_fermi_velocity_1e5_m_per_s": 8.38, "resistivity_times_mean_free_path_1e-16_ohm_m2": 13.7, "lowest_plasma_frequency_eV": 4.51, "highest_plasma_frequency_eV": 6.05, "resistivity_times_mean_free_path_along_best_axis_1e-16_ohm_m2": 11.6, "resistivity_times_mean_free_path_along_worst_axis_1e-16_ohm_m2": 21.3}, "ground_state": {"method": "r²SCAN", "program": "dft", "energy_above_hull_meV_per_atom": 40, "magnetic_order": "none"}, "notes_on_the_results": {"notes": ["The plasma frequency is 6.05 eV in the ab plane and 4.51 along c, with a root mean square of 5.58. On their own k-mesh, these sums have 0.38 states per eV and atom at the Fermi level.", "The resistivity times λ is 11.6 × 10⁻¹⁶ Ω m² in the ab plane and 21.3 along c, with a harmonic mean of 13.7."]}, "run_times": {"this_property": ["r²SCAN single point with band energies (10 atoms, 243 k-points, bands at 45 k-points): 29 s on 4 vCPUs (Intel Xeon).", "r²SCAN single point with band energies, 6 runs (10 atoms, 243 k-points): from 7 s (bands at 108 k-points) to 46 s (bands at 641 k-points) on 16 vCPUs, summing to 2.9 min.", "BoltzTraP2, band interpolation and Boltzmann transport, 4 runs (10 atoms): from 7 s (6 bands, 45 irreducible k-points) to 12 s (7 bands, 641 irreducible k-points) on 4 vCPUs (AMD EPYC), summing to 39 s.", "Together these used 50 vCPU-minutes."]}}